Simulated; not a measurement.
{"formula": "Gd4RuCd", "space_group": "F-43m", "property": "orbital make-up of the electronic states", "method": {"name": "r²SCAN, with Löwdin's projections of the states", "program": "our DFT code", "known_error": "In our tests on 61 crystals, our DFT code and VASP agreed within 0.05 eV on a centre and 1 point on a share nine times in ten, but another choice of orbitals often changes a share by 10 to 60% of itself, and typically moves a centre by 0.1 eV, or by 0.3 for an early metal's d and 0.7 for a metal's p."}, "notes": ["Our DFT code projects the states on free atoms' orbitals, made orthogonal by Löwdin's method, and our own script averages over energy, so counts and shares are approximate.", "A shell's centre is the mean energy of the middle 80% of its filled states, over all its element's atoms, and its marks are the means around their 10% and 90% points. Its count includes its share of the bonds, so a formally empty shell has one too.", "In our tests against measurement (in arXiv:1505.05245 and arXiv:2007.11150), r²SCAN put the d states of Zn and Cd 1.6 to 3.2 eV too high.", "r²SCAN puts Gd's filled 4f states about 3 eV too high, and its empty ones too low.", "Energies are from the Fermi level, and states are counted down to −12 eV, or −17 for Gd 5d and Cd 4d. A shell may have gaps between its marks, so its centre is a mean and needn't be a level. Weight in a distant band can pull a mark far out, and the centre too.", "Densities of states are of both spins, and are converged to about 5%, except beside narrow peaks and in dips. Those at the Fermi level are averaged over about 0.1 eV, so beside a steep edge they take in its tail.", "The rest of the states lies in shells that aren't named, such as most elements' outer s, or in no orbital, as between the atoms. Most metals' empty p shells aren't projected on, so their neighbours' counts and shares take in part of that weight.", "The d shell of Gd is wide enough to take in part of the neighbours' states, so its weight in the filled states and at the Fermi level can be too high.", "These states are calculated without spin–orbit coupling, which would split Gd 4f.", "The remaining notes are on the crystal's structure and ground state.", "r²SCAN can give a metal moments that are too large, or that the real one lacks, and can choose the wrong order."], "caution": "The crystal's structure or ground state is in some doubt; see the notes after the results.", "values": {"filled_shells": {"Gd 5d": {"electrons_per_atom": 2.2, "centre_eV": -1.53, "lower_mark_eV": -3.1, "upper_mark_eV": -0.3}, "Gd 4f": {"electrons_per_atom": 7.0, "centre_eV": -5.35, "lower_mark_eV": -5.7, "upper_mark_eV": -5.1}, "Ru 4d": {"electrons_per_atom": 7.5, "centre_eV": -2.07, "lower_mark_eV": -2.7, "upper_mark_eV": -1.1}, "Cd 4d": {"electrons_per_atom": 9.9, "centre_eV": -8.81, "lower_mark_eV": -9.1, "upper_mark_eV": -8.5}}, "states_at_the_fermi_level_per_eV_per_atom": 0.71, "mean_states_per_eV_per_atom_in_ranges_from_the_fermi_level": {"−1.5 to 0 eV": 0.84, "−0.3 to 0 eV": 0.8, "0 to 0.3 eV": 0.75, "0 to 1.5 eV": 1.56}, "shares_at_the_fermi_level_percent": {"Gd 5d": 71, "Ru 4d": 7, "Gd 4f": 3, "the rest": 19}, "states_at_the_fermi_level_per_eV_per_atom_of_its_element": {"Gd 5d": 0.76, "Gd 4f": 0.03, "Ru 4d": 0.29, "Cd 4d": 0.01}}, "structure": {"cell": {"a": 13.707}, "sites": [["Gd", "16e", 0.0959, 0.0959, 0.0959], ["Gd", "24f", 0.3099, 0, 0], ["Gd", "24g", 0.5591, 0.25, 0.25], ["Ru", "16e", 0.8873, 0.8873, 0.8873], ["Cd", "16e", 0.3292, 0.3292, 0.3292]], "relaxed_in": "r²SCAN", "starting_structure": "a calculated one from the Open Quantum Materials Database"}, "ground_state": {"method": "r²SCAN", "program": "our DFT code", "energy_above_hull_meV_per_atom": 0, "magnetic_order": "ferromagnetic", "kind_of_order_is_decided_in_this_method": false}, "notes_on_the_results": {"notes": ["Within 1.5 eV of the Fermi level the density of states, per eV and atom and averaged over about 0.1 eV, is highest (6.51) at the upper end of that range. Within 1.5 eV of the Fermi level it is lowest (0.63) at +0.95 eV.", "The remaining notes are on the crystal's structure and ground state.", "The magnetic order is undecided, since the lowest states are too close to rank with confidence."]}, "run_times": {"this_property": ["Our DFT code, r²SCAN single point with density of states (24 atoms, 5×5×5 k-mesh, 9×9×9 k-mesh for the density of states, spin-polarised): 6.6 min on 16 vCPUs (Intel Xeon)."]}}